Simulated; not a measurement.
{"formula": "PdSe2", "space_group": "Pnnm", "property": "relaxed structure and formation energy", "method": {"name": "r²SCAN", "program": "dft", "known_error": "On compounds other than oxides and halides in our tests, it missed measured formation enthalpies by 0.06 eV per atom and volumes by 1.6% on average. Its competing phases and elements may have used any of our builds. Put on one zero, their energies agreed within 0.13 meV per atom in nine of ten, but about one magnetic run in fifty ended in another state."}, "notes": ["A learned potential took the relaxation's first steps, and DFT finished it. No distortion of lower symmetry was looked for, except any that an order of spins or orbitals brings, so the crystal may be unstable against one.", "The hull is built from a list of measured and predicted phases of these elements, in the same method. Most of those were relaxed by a learned potential and then loosely by DFT, which in a few left the potential's cell as it was.", "In our tests the cohesive energies of 22 transition metals missed by 0.4 eV per atom on average, and a compound carries its elements' errors in proportion.", "The states at the Fermi level are averaged over about 0.1 eV.", "The formation energy is relative to fcc Pd (ferromagnetic in r²SCAN, unlike the real metal; the moments lower that metal by about 10 meV per Pd atom) and trigonal Se."], "values": {"formation_energy_eV_per_atom": -0.274, "energy_above_hull_meV_per_atom": 51, "cohesive_energy_eV_per_atom": 3.33, "band_gap_eV": 0.0, "states_at_fermi_level_per_eV_per_atom": 0.58, "unenhanced_sommerfeld_coefficient_mJ_per_K2_per_mol_of_atoms": 1.36, "density_g_per_cm3": 7.03, "volume_Å3_per_atom": 20.8, "magnetic_order": "none", "dimensions_of_bonding": 3, "is_polar": false, "nearest_neighbours_Å": {"Se–Se": 2.4, "Pd–Se": 2.56}, "neighbours": {"Pd": "6 Se (2 at 2.56 and 4 at 2.64 Å) [PdSe₆ octahedron, angles 82 to 98°]", "Se": "1 Se at 2.40 Å and 3 Pd (1 at 2.56 and 2 at 2.64 Å)"}, "shortest_distances_of_other_pairs_Å": {"Pd–Pd": 3.97}, "lowest_mixture_of_other_formulas": [{"formula": "Pd3Se8", "space_group": "R-3", "share_of_atoms": 0.524, "formation_energy_eV_per_atom": -0.234, "structure_is_from": "Alexandria"}, {"formula": "Pd2Se3", "space_group": "Pmmn", "share_of_atoms": 0.476, "formation_energy_eV_per_atom": -0.341, "structure_is_from": "OQMD"}], "energy_above_that_mixture_meV_per_atom": 11}, "measured": ["Measured on PdSe2 (layered pentagonal, Pbca): band gap 0.49 eV (300 K, photoconductor spectral response).", "Measured on PdSe2 (orthorhombic, Pbca): band gap 0.4 eV (polycrystal, thermal gap, p-type).", "Measured on PdSe2 (Pbca): band gap 0.4 eV (thermal gap).", "Measured on PdSe2 (distorted pyrite-type orthorhombic, Pbca): density 6.77 g/cm³.", "Measured on PdSe2 (Pbca): volume 21.20 Å³/atom (diffraction)."], "structure": {"cell": {"a": 5.122, "b": 6.141, "c": 3.969}, "sites": [["Pd", "2a", 0, 0, 0], ["Se", "4g", 0.1899, 0.3861, 0]], "relaxed_in": "r²SCAN", "before_relaxation": {"source": "a calculated one from the Open Quantum Materials Database", "space_group": "Pnnm", "cell": {"a": 5.119, "b": 6.215, "c": 3.944}, "sites": [["Pd", "2a", 0, 0, 0], ["Se", "4g", 0.1939, 0.3852, 0]]}}, "notes_on_the_results": {"notes": ["Through its 6 Se, Pd shares edges with 2 Pd, and corners with 8 Pd (Pd–Se–Pd 118°).", "The crystal lies 51 meV per atom above another structure of this formula, a measured one (COD 1539273) in space group Pbca. That structure has a formation energy of −0.325 eV per atom and 23.1 Å³ per atom, and is listed with 12 atoms in its primitive cell. On its own mesh of k-points, that structure's gap is 0.4 eV in r²SCAN (a full calculation, which looks between those k-points, may find it up to 1 eV narrower, or closed).", "No lower state came from starting with parallel or opposed spins."]}, "run_times": {"relaxation_and_ground_state": ["The learned potential PET-MAD, first guess at the structure, which DFT may not use (6 atoms): 12 s on 4 vCPUs (AMD EPYC).", "r²SCAN single point, 11 runs: from 7 s (6 atoms, 240 k-points, light settings) to 28 s (6 atoms, 240 k-points, spin-polarised, light settings) on 4 vCPUs, summing to 2.9 min.", "r²SCAN single point, 2 runs (12 atoms, 144 k-points, spin-polarised, light settings): 8 to 11 s each on 16 vCPUs (AMD EPYC).", "r²SCAN relaxation (6 atoms, 300 k-points, 5 steps): 43 s on 4 vCPUs (Intel Xeon).", "r²SCAN relaxation (6 atoms, 672 k-points, 7 steps): 11 s on 16 vCPUs (AMD EPYC).", "r²SCAN single point with band energies (6 atoms, 360 k-points, bands at 308 k-points): 8 s on 16 vCPUs (AMD EPYC).", "Together these used 25 vCPU-minutes."]}}